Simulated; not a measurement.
{"formula": "Ca2H3I", "space_group": "P-3m1", "property": "effective masses", "method": {"name": "r²SCAN without spin–orbit coupling or phonons, as the bare bands' conductivity masses, averaged over each edge's carriers at 300 K", "program": "The DFT code and BoltzTraP2 26.3.1", "known_error": "In our tests against HSE06 with spin–orbit coupling, r²SCAN's mean masses were 8% off for the electrons of 12 semiconductors and 13% off for the holes of nine, which were mostly too light."}, "notes": ["A carrier's mass is the harmonic mean over directions.", "The distance to the next band is the least at one k-point, among the states within 0.1 eV of the edge.", "Coordinates of k are in the reciprocal axes of the conventional cell.", "The remaining notes are on the crystal's structure and ground state.", "The gap in r²SCAN is typically 20 to 30% too narrow, by our tests."], "values": {"electron_mass_mₑ": 0.75, "electron_masses_by_direction_mₑ": {"in the ab plane": 1.1, "along c": 0.46}, "electron_density_of_states_mass_mₑ": 2.5, "effective_density_of_conduction_states_at_300_K_per_cm3": 9.7e+19, "conduction_bottom_at": "near k = (0.38, 0.25, 0)", "distance_to_the_next_conduction_band_eV": 0.0, "hole_mass_mₑ": 0.31, "hole_masses_by_direction_mₑ": {"in the ab plane": 0.21, "along c": 3.2}, "hole_density_of_states_mass_mₑ": 0.47, "effective_density_of_valence_states_at_300_K_per_cm3": 8.2e+18, "valence_top_at": "A", "distance_to_the_next_valence_band_eV": 2.3}, "structure": {"cell": {"a": 3.992, "c": 7.266}, "sites": [["Ca", "2d", "1/3", "2/3", 0.1724], ["H", "1a", 0, 0, 0], ["H", "2d", "1/3", "2/3", 0.8593], ["I", "1b", 0, 0, 0.5]], "relaxed_in": "r²SCAN", "starting_structure": "a calculated one, made by putting other elements into a structure from the Materials Project or the Crystallography Open Database and relaxing it with the learned potential PET-OMat"}, "ground_state": {"method": "r²SCAN", "program": "dft", "energy_above_hull_meV_per_atom": 33, "magnetic_order": "none"}, "run_times": {"this_property": ["r²SCAN single point with band energies, 7 runs (6 atoms, 144 k-points): from 4 s (bands at 1 k-point) to 10 s (bands at 83 k-points) on 4 vCPUs (Intel Xeon), summing to 54 s.", "BoltzTraP2, band interpolation and Boltzmann transport (6 atoms, 3 bands, 656 irreducible k-points): 32 s on 4 vCPUs (AMD EPYC).", "Together these used 5.7 vCPU-minutes."]}}